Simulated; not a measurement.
{"formula": "TbOCl", "space_group": "P4/nmm", "property": "effective masses", "method": {"name": "r²SCAN without spin–orbit coupling or phonons, as the bare bands' conductivity masses, averaged over each edge's carriers at 300 K", "program": "Our DFT code and BoltzTraP2 26.3.1", "known_error": "We have no test with 4f electrons in the core, and in our tests against HSE06 with spin–orbit coupling, r²SCAN's mean masses were 8% off for the electrons of 12 semiconductors and 13% off for the holes of nine, which were mostly too light."}, "notes": ["A carrier's mass is the harmonic mean over directions.", "The distance to the next band is the least at one k-point, among the states within 0.1 eV of the edge.", "Real 4f levels, which are left out, can lie within the gap, and then take the place of a band edge.", "The remaining notes are on the crystal's structure and ground state.", "Tb is calculated as trivalent, with its 4f electrons held in the core, so their moment and levels are left out. Its PAW file is pslibrary's, regenerated with an added f projector that was set by agreement with VASP.", "Tb's filled 4f level can really lie above the anions' bands, and narrow the gap greatly.", "The gap in r²SCAN is usually too narrow, unless a real 4f level lies inside it."], "structure": {"origin_choice": 2, "cell": {"a": 3.903, "c": 6.687}, "sites": [["Tb", "2c", 0.25, 0.25, 0.1687], ["O", "2a", 0.75, 0.25, 0], ["Cl", "2c", 0.25, 0.25, 0.6293]], "relaxed_in": "r²SCAN", "starting_structure": "a calculated one from the Open Quantum Materials Database"}, "values": {"electron_mass_mₑ": 0.51, "electron_masses_by_direction_mₑ": {"in the ab plane": 0.46, "along c": 0.69}, "electron_density_of_states_mass_mₑ": 0.52, "effective_density_of_conduction_states_at_300_K_per_cm3": 9.4e+18, "conduction_bottom_at": "Γ", "distance_to_the_next_conduction_band_eV": 0.23, "hole_mass_mₑ": 1.7, "hole_masses_by_direction_mₑ": {"in the ab plane": 1.3, "along c": 3.5}, "hole_density_of_states_mass_mₑ": 5.0, "effective_density_of_valence_states_at_300_K_per_cm3": 2.8e+20, "valence_top_at": "Γ", "distance_to_the_next_valence_band_eV": 0.0}, "ground_state": {"method": "r²SCAN", "program": "our DFT code", "energy_above_hull_meV_per_atom": 0, "magnetic_order_without_4f_moments": "none"}, "notes_on_the_results": {"notes": ["Two bands meet at the valence top."]}, "run_times": {"this_property": ["Our DFT code, r²SCAN single point with band energies, 6 runs (6 atoms, 96 k-points): from 9 s (bands at 60 k-points) to 13 s (bands at 320 k-points) on 4 vCPUs (AMD EPYC), summing to 68 s.", "BoltzTraP2, band interpolation and Boltzmann transport (6 atoms, 6 bands, 675 irreducible k-points): 47 s on 4 vCPUs (AMD EPYC).", "Together these used 7.7 vCPU-minutes."]}}